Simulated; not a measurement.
{"formula": "Na2UZrN4", "space_group": "P2/m", "property": "refractive index and optical absorption", "method": {"name": "r²SCAN by independent particles, moved to HSE06's gap, without excitons, local fields, phonons or spin–orbit coupling", "program": "dft", "known_error": "In our tests on 54 crystals with direct gaps over 1.2 eV, it missed the refractive index measured below the gap by 3% on average, while Abbe numbers were about a quarter too high, and absorption near the edge was often only half the measured."}, "notes": ["The onsets share the error of HSE06's gap. In our three tests on gaps that end in an empty f level, HSE06 without spin–orbit coupling lay 0 to 1.1 eV above the measured optical gap.", "Coordinates of k are in the reciprocal axes of the conventional cell.", "The remaining notes are on the crystal's structure and ground state.", "In our tests against measurement, r²SCAN bound U₂N₃ too strongly, by 0.12 to 0.15 eV per atom, though it had UN's formation energy right.", "The gap in r²SCAN is typically 20 to 30% too narrow, by our tests.", "With spin–orbit coupling a gap in r²SCAN is usually too narrow, so it needn't be nearer the real one than the gap without."], "caution": "Some of these results are doubtful; see the notes after them.", "structure": {"cell": {"a": 5.756, "b": 3.428, "c": 5.926, "beta": 108.19}, "sites": [["Na", "1a", 0, 0, 0], ["Na", "1e", 0.5, 0.5, 0], ["U", "1f", 0, 0.5, 0.5], ["Zr", "1g", 0.5, 0, 0.5], ["N", "2m", 0.2235, 0, 0.6892], ["N", "2n", 0.2613, 0.5, 0.313]], "relaxed_in": "r²SCAN", "starting_structure": "a calculated one from the Alexandria database"}, "values": {"refractive_index_at_long_wavelengths": 2.57, "electronic_permittivity": 6.62, "refractive_index_at_589_nm": 2.8, "refractive_index_at_589_nm_by_polarisation": {"nearly perpendicular to the ab plane": 2.32, "along b": 2.92, "at 3° from a": 3.1}, "birefringence_at_long_wavelengths": 0.622, "birefringence_at_589_nm": 0.785, "abbe_number": null, "onset_of_direct_absorption_at_1_per_μm_eV": 2.44, "onset_above_band_gap_eV": 0.19, "onset_of_direct_absorption_at_10_per_μm_eV": 2.99, "direct_absorption_at_589_nm_per_μm": 0, "efficiency_of_an_ideal_solar_cell_0.5_μm_thick_by_direct_absorption_percent": 11.4}, "ground_state": {"method": "r²SCAN", "program": "dft", "energy_above_hull_meV_per_atom": 0, "magnetic_order": "none"}, "notes_on_the_results": {"notes": ["Every transition is moved up by 1.03 eV, which makes the least direct gap 2.35 eV, as in HSE06. The band gap in HSE06 is 2.25 eV, and without phonons nothing is absorbed between the two.", "The transition across r²SCAN's least direct gap, at the zone-boundary point k = (0.5, 0, 0), is weak: its Kane energy 2|p|²/m is 0.08 eV, as a mean over polarisations. No transition at that point up to 3.0 eV higher has a mean Kane energy of 1 eV.", "Some polarisation reaches 1 per μm at 2.37 eV, and at 2.71 eV all of them do, a spread of 0.35 eV. The first polarisation lies at 38° from c and the last along b, 90° apart. In between, the strongest absorption falls back to 1.6 per μm, at 2.69 eV.", "Up to 9 eV, the mean ε₂, smoothed by 0.1 eV, has peaks of 7.1 at 4.5 eV, 7.3 at 5.6 eV and 5.6 at 6.6 eV.", "The mean index rises by 0.2338 from 656 to 486 nm, for an Abbe number of 7.7, which doesn't count, since the crystal absorbs at or near those wavelengths.", "Sunlight (AM1.5G) offers 9.8 mA/cm² above the band gap of 2.25 eV, of which a film 500 nm thick on a mirror, with no reflection at its front, absorbs 6.4 by direct transitions. With only the radiative loss of a perfect absorber with that gap, a film's efficiency would be 11.4%.", "With an empty 5f shell, the real absorption can begin far under HSE06's gap. UO₃'s begins about 1 eV under it (Wei et al., Chem. Sci. 16, 6744, 2025), and uranyl salts absorb from 2.5 eV (Skrodzki et al., Sci. Rep. 8, 11629, 2018), though our HSE06 gives UO₂F₂ a gap of 5.0 eV. If p, d or f levels of uranium form a band edge, spin–orbit coupling mixes them, which can brighten a weak or forbidden transition, though not one that parity forbids, and can shrink the spread between polarisations. r²SCAN misplaces the f levels of uranium, so the transitions from or to them are unreliable.", "Spin–orbit coupling, which is left out, narrows the least direct gap by 0.06 eV, and may move the onsets by as much."]}, "run_times": {"this_property": ["HSE06 single point with band energies (8 atoms, 128 k-points, bands at 2 k-points): 69 s on 16 vCPUs (Intel Xeon).", "r²SCAN single point with independent-particle optics (8 atoms, 144 k-points, 72-point k-mesh for the optics, 74 bands, k·p interpolation between the k-points): 60 s on 4 vCPUs (Intel Xeon).", "r²SCAN single point with independent-particle optics (8 atoms, 144 k-points, 1 k-point for the optics, 28 empty bands): 19 s on 4 vCPUs (Intel Xeon).", "Together these used 24 vCPU-minutes."]}}